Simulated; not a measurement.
{"formula": "ThNiSn", "space_group": "F-43m", "property": "piezoelectric response", "method": {"name": "r²SCAN, from the Berry phases and stresses of strained cells, the Born charges and the vibrations at Γ, at 0 K", "program": "dft", "known_error": "In our tests of r²SCAN on three crystals like wurtzite, d₃₃ was 2 to 20% from the measured one, and a soft crystal's coefficients, or those whose electrons' and atoms' parts largely cancel, can be much further off."}, "notes": ["The coefficients are the independent ones of one domain, in Voigt's notation, with x along a and y in the plane of a and b. e is for a held strain, and d for a free crystal. Both change sign in the inverted crystal.", "The remaining notes are on the crystal's structure and ground state.", "The ground state's two gaps alone don't show whether spin–orbit coupling has inverted the bands.", "In an intermetallic compound, boride, carbide or silicide of a transition metal, the gap in r²SCAN can be too wide as well as too narrow.", "With spin–orbit coupling a gap in r²SCAN is usually too narrow, unless the bands are inverted, so it needn't be nearer the real one than the gap without."], "caution": "Some of these results are doubtful; see the notes after them.", "structure": {"cell": {"a": 6.561}, "sites": [["Th", "4a", 0, 0, 0], ["Ni", "4c", 0.25, 0.25, 0.25], ["Sn", "4b", 0.5, 0.5, 0.5]], "relaxed_in": "r²SCAN", "starting_structure": "a measured one from the Crystallography Open Database"}, "values": {"largest_longitudinal_e_C_per_m2": 0.76, "largest_longitudinal_d_pC_per_N": 10.5, "largest_shear_d_pC_per_N": 18.2, "size_of_hydrostatic_d_pC_per_N": 0.0, "largest_longitudinal_g_mV_m_per_N": 37.2, "largest_thickness_coupling_k2_percent": 1.4, "largest_shear_thickness_coupling_k2_percent": 4.2, "largest_clamped_film_e31f_C_per_m2": 0.97, "largest_harvesting_figure_GPa": 3.4, "e_C_per_m2": {"e14": 0.66}, "d_pC_per_N": {"d14": 18.2}, "elastic_constants_GPa": {"C11": 227, "C12": 44.6, "C44": 36.1}}, "ground_state": {"method": "r²SCAN", "program": "dft", "energy_above_hull_meV_per_atom": 0, "magnetic_order": "none"}, "notes_on_the_results": {"notes": ["The longitudinal e is largest in size along [111], at +0.76 C/m². Of that, +0.22 comes from the electrons with the atoms held, and +0.54 from the atoms' shifts, to which the vibration at 142 cm⁻¹ (80% Ni and 18% Sn, by kinetic energy) gives +0.33.", "A plate's most nearly longitudinal thickness vibration has a coupling k² of up to 1.4%, with the plate's normal along [111]. Along it, the static permittivity with the cell held is 30.5, and the stiffness against stretching is 154 GPa. A shear thickness vibration's k² is up to 4.2%, with the normal along [110]. Its motion is along (x, y, z) = (0.00, 0.00, 1.00), with an e of 0.66 C/m² in size and a stiffness at zero field of 36.1 GPa. The static permittivity along that normal is 30.5.", "In a film that its substrate holds in the plane, the transverse coefficient e₃₁,f, which is the charge on its faces for a stretch in the plane, is up to 0.97 C/m² in size, with the film's normal along (x, y, z) = (0.39, 0.39, 0.83). With that normal, e₃₁,f is −0.97 C/m² for a stretch along (x, y, z) = (0.71, −0.71, 0.00), against −0.29 for one across that. Of the −0.97, −0.28 comes from the electrons with the atoms held, and −0.69 from the atoms' shifts, to which the vibration at 142 cm⁻¹ (80% Ni and 18% Sn, by kinetic energy) gives −0.42. The harvesting figure e₃₁,f²/ε is up to 3.4 GPa, with the normal along (x, y, z) = (0.39, 0.39, 0.83), where the film's relative permittivity is 31.1.", "In size, the largest longitudinal d is 10.5 pC/N, along [111]. The largest voltage coefficient g of a plate with electrodes on its faces, which is d over the free crystal's permittivity, both along its normal, is 37.2 mV m/N, along [111]. The largest shear coefficient of any cut is 18.2 pC/N in size, with the field along [001], and the shear in the plane normal to the field. The crystal isn't polar, so an equal pressure on all sides gives no polarisation.", "Spin–orbit coupling more than halves the gap in r²SCAN, so these values, which leave it out, may be far off.", "The remaining notes are on the crystal's structure and ground state.", "Learned potentials relaxed some other structures of this formula and put them higher, and DFT didn't calculate them, so one may still be lower."]}, "run_times": {"this_property": ["r²SCAN DFPT Γ-point phonons, permittivity and Born charges with their ground state (3 atoms, 8×8×8 k-mesh, 12×12×12 k-mesh for the density and further k-points of its own for the field's response): 73 s on 4 vCPUs (Intel Xeon 6975P-C).", "r²SCAN single point with Berry-phase polarisation, 3 runs (3 atoms, 10×10×10 k-mesh): 7 to 24 s each on 4 vCPUs, summing to 41 s.", "Together these used 7.6 vCPU-minutes."]}}